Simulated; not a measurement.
{"formula": "Gd3FeAlS7", "space_group": "P6_3", "property": "relaxed structure and formation energy", "method": {"name": "r²SCAN", "program": "dft", "known_error": "On compounds other than oxides and halides in our tests, it missed measured formation enthalpies by 0.06 eV per atom and volumes by 1.6% on average. Its competing phases and elements may have used one too. Put on one zero, their energies agreed within 0.13 meV per atom in nine of ten, but about one magnetic run in fifty ended in another state."}, "notes": ["The hull is built from a list of measured and predicted phases of these elements, in the same method. Most of those were relaxed by a learned potential and then loosely by DFT, which in a few left the potential's cell as it was.", "In our tests the cohesive energies of 22 transition metals missed by 0.4 eV per atom on average, and a compound carries its elements' errors in proportion.", "A label such as S1 counts that element's sites, in the structure's order.", "Our list of phases has no other structure of this formula, so none was compared.", "r²SCAN can choose the wrong magnetic order, or give one to a crystal that really has none."], "caution": "Some of these results are doubtful; see the notes after them.", "values": {"formation_energy_eV_per_atom": -1.836, "energy_above_hull_meV_per_atom": 8, "cohesive_energy_eV_per_atom": 5.25, "band_gap_eV": 0.68, "gap_is_direct": false, "least_direct_gap_eV": 0.87, "density_g_per_cm3": 5.16, "volume_Å3_per_atom": 20.91, "magnetic_order": "ferrimagnetic", "kind_of_order_is_decided_in_this_method": false, "net_moment_μB_per_formula_unit": 7.0, "dimensions_of_bonding": 3, "is_polar": true, "nearest_neighbours_Å": {"Al–S": 2.23, "Fe–S": 2.48, "Gd–S": 2.79}, "neighbours": {"Gd": "7 S at 2.79 to 3.02 Å and 1 Fe at 3.37 Å [1 more S at 3.79 Å]", "Fe": "6 S (3 at 2.48 and 3 at 2.55 Å), 2 Fe at 3.08 Å and 3 Gd at 3.37 Å [FeS₆ octahedron, angles 85 to 94°]", "Al": "4 S (1 at 2.23 and 3 at 2.24 Å) [AlS₄ tetrahedron, angles 104 to 115°]", "S1": "1 Al at 2.23 Å and 3 Gd at 2.79 Å", "S2": "1 Al at 2.24 Å and 3 Gd (1 at 2.79, 1 at 2.86 and 1 at 3.02 Å)", "S3": "2 Fe at 2.48 and 2.55 Å and 3 Gd (1 at 2.80, 1 at 2.83 and 1 at 2.88 Å)"}, "shortest_distances_of_other_pairs_Å": {"Gd–Al": 3.58}, "lowest_mixture_of_other_formulas": [{"formula": "Gd3AlS6", "space_group": "Cmc2_1", "share_of_atoms": 0.833, "formation_energy_eV_per_atom": -2.103, "structure_is_by_analogy": true}, {"formula": "FeS", "space_group": "P4/nmm", "share_of_atoms": 0.167, "formation_energy_eV_per_atom": -0.55, "structure_is_from": "the Materials Project"}], "energy_above_that_mixture_meV_per_atom": 8}, "structure": {"cell": {"a": 9.702, "c": 6.155}, "sites": [["Gd", "6c", 0.1531, 0.3773, 0], ["Fe", "2a", 0, 0, 0.3249], ["Al", "2b", "1/3", "2/3", 0.4238], ["S", "2b", "1/3", "2/3", 0.7859], ["S", "6c", 0.0924, 0.5706, 0.2719], ["S", "6c", 0.1, 0.2357, 0.5839]], "relaxed_in": "r²SCAN", "before_relaxation": {"source": "a calculated one from the Open Quantum Materials Database", "space_group": "P6_3", "cell": {"a": 9.706, "c": 6.13}, "sites": [["Gd", "6c", 0.1507, 0.3768, 0], ["Fe", "2a", 0, 0, 0.3212], ["Al", "2b", "1/3", "2/3", 0.4239], ["S", "2b", "1/3", "2/3", 0.7886], ["S", "6c", 0.0917, 0.5725, 0.2701], ["S", "6c", 0.0989, 0.2367, 0.5836]]}}, "notes_on_the_results": {"notes": ["DFT reaches this structure both by itself and after a learned potential has taken the relaxation's first steps. No distortion of lower symmetry was looked for, except any that an order of spins or orbitals brings, so the crystal may be unstable against one.", "Through its 7 S, Gd shares a face with 1 Fe, edges with 4 Gd, 1 Fe and 1 Al, and corners with 6 Gd, 1 Fe and 2 Al. Through its 6 S, Fe shares faces with 3 Gd and 2 Fe, edges with 3 Gd, and corners with 3 Gd. Through its 4 S, Al shares edges with 3 Gd, and corners with 6 Gd.", "The formation energy is relative to ferromagnetic hcp Gd, ferromagnetic bcc Fe, fcc Al and orthorhombic S₈.", "The relaxed crystal is itself among the listed phases, one built by analogy with a form of Ce₃FeAlS₇.", "The magnetic order is undecided, since the lowest states are too close to rank with confidence.", "In its magnetic order, a distortion strains the crystal by up to 0.4% and shifts atoms by up to 0.03 Å, which is averaged out in the structure that is given. Before that averaging, Fe has 6 S at 2.46 to 2.56 Å.", "The band gap is indirect, from M to L. Both edges of the gap belong to the majority spin. The least direct gap within one spin lies at M.", "Without a U, the gap in r²SCAN of a compound with moments on an open d shell can be several times too narrow."]}, "run_times": {"relaxation_and_ground_state": ["The learned potential PET-OMat, first guess at the structure, which DFT may not use (24 atoms): 11 s on 4 vCPUs (Intel Xeon).", "r²SCAN single point, 2 runs (24 atoms, 36 k-points, spin-polarised): 2.5 to 2.7 min each on 4 vCPUs (AMD EPYC).", "r²SCAN single point, 22 runs (spin-polarised): from 55 s (24 atoms, 112 k-points, light settings) to 2.6 min (48 atoms, 4×4×4 k-mesh, light settings) on 16 vCPUs (AMD EPYC), summing to 34 min.", "r²SCAN relaxation, 4 runs (24 atoms, spin-polarised): from 3.3 min (96 k-points, 4 steps) to 6.3 min (96 k-points, 7 steps) on 16 vCPUs (AMD EPYC), summing to 19 min.", "r²SCAN single point, 50 runs (spin-polarised): from 23 s (24 atoms, 4×4×4 k-mesh, light settings) to 4.7 min (48 atoms, 48 k-points) on 16 vCPUs (AMD EPYC), summing to 94 min.", "r²SCAN single point (24 atoms, 36 k-points, spin-polarised, light settings): 54 s on 4 vCPUs (AMD EPYC).", "r²SCAN relaxation, 10 runs (spin-polarised): from 63 s (24 atoms, 36 k-points, 6 steps) to 6.7 min (48 atoms, 24 k-points, 7 steps) on 16 vCPUs (AMD EPYC), summing to 31 min.", "r²SCAN single point with band energies, 3 runs (24 atoms, 96 k-points, spin-polarised): from 1.9 min (bands at 15 k-points) to 3.0 min (bands at 169 k-points) on 16 vCPUs (AMD EPYC), summing to 7.9 min.", "Together these used 50 vCPU-hours."]}}